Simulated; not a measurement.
{"formula": "Hg2SnS", "space_group": "P2_1/m", "property": "Mössbauer parameters", "of": {"nucleus": "119Sn"}, "method": {"name": "r²SCAN+rVV10", "program": "dft", "known_error": "In our tests its isomer shifts missed 27 measured ones by 0.12 mm/s on average, and its splittings were typically a quarter off, and too large for tin(II)."}, "notes": ["The parameters are for atoms at rest. Velocities are for the γ ray of 23.87 keV. The splitting has the sign of eQVzz, for the excited level's tabulated quadrupole moment Q of −132 mb (Stone, IAEA, INDC(NDS)-0833, 2021).", "The isomer shift is against CaSnO₃ or SnO₂, from the density at the nucleus by a straight line that is fitted to the measured shifts of 27 sites. How well it ranks similar crystals hasn't been tested.", "Spin–orbit coupling is left out, which can move the gradients at and beside Hg and Sn. In our tests it moved some heavy elements' by next to nothing, and Bi's in Bi₂Se₃ by over half."], "caution": "The crystal's structure or ground state is in some doubt; see the notes after the results.", "values": {"sites": {"Sn": {"isomer_shift_mm_per_s": 3.36, "quadrupole_splitting_mm_per_s": 1.27, "Vzz_1e21_V_per_m2": -15.3, "asymmetry": 0.01, "Vzz_axis": "at 22° to its shortest bond (to S)"}}}, "structure": {"cell": {"a": 4.249, "b": 4.044, "c": 12.113, "beta": 101.66}, "sites": [["Hg", "2e", -0.015, 0.25, 0.1025], ["Hg", "2e", 0.4878, 0.25, 0.8529], ["Sn", "2e", 0.8891, 0.25, 0.624], ["S", "2e", 0.704, 0.25, 0.405]], "relaxed_in": "r²SCAN+rVV10", "starting_structure": "a calculated one from the Alexandria database"}, "ground_state": {"method": "r²SCAN+rVV10", "program": "dft", "energy_above_hull_meV_per_atom": 46, "magnetic_order": "none"}, "notes_on_the_results": {"notes": ["By Löwdin's projections, Sn's valence shell holds 1.83 s and 1.90 p electrons, of which the p orbital along the axis of Vzz holds 0.78 electrons, and the two across it 0.56 each on average. These counts move charge from anions to cations, so they compare only between sites with like neighbours, and to about 0.03 electron. In our tests such counts followed large changes of a gradient, but not always those of about 10%. In a few test crystals an s electron was worth about +3.6 mm/s of shift, and a p electron −0.4.", "The remaining notes are on the crystal's structure and ground state.", "The crystal's relaxation moved far from the starting structure."]}, "run_times": {"this_property": ["r²SCAN+rVV10 single point with electric field gradients, 2 runs (8 atoms): 23 s (960 k-points) and 37 s (2,100 k-points) on 16 vCPUs (Intel Xeon).", "r²SCAN+rVV10 single point (8 atoms, 486 k-points): 19 s on 16 vCPUs (Intel Xeon).", "Together these used 21 vCPU-minutes."]}}